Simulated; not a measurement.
{"material": "Nb₃Os on 4H-SiC(000-1)", "family": "contacts to silicon carbide", "design": {"semiconductor": "4H-SiC", "face": "(000-1)", "contact": "Nb3Os"}, "name": "Nb₃Os on 4H-SiC(000-1)", "semiconductor": "4H-SiC", "semiconductor_face": "(000-1)", "contact": "Nb3Os", "contact_structure": "relaxed from COD 1523064", "contact_space_group": "Pm-3n", "spin": "none, so any magnetic order is left out", "terminating_element": null, "segregated_element": null, "method": "Periodic cells of alternating semiconductor and contact, each with two interfaces and its own orientation of the contact, which takes the strain. The learned potential PET-MAD chose each cell's endings and arrangement. Our DFT code then relaxed all but the semiconductor's middle in r²SCAN (PAW, 480 eV). A barrier joins r²SCAN's Fermi level to the bulk's HSE06 band edges through the electrostatic potential in that middle, with spin–orbit coupling in the valence edge. It is the named face's, and the interface energy is the mean of that face's and the opposite one's. The interface energy is against the bulk semiconductor and the strained contact, whose strain energy is the learned potential's, at the chemical potentials given, which are in the middle of any range that is left free, and against the pure element for any added atoms. That with no reservoir has each cell at the potentials that favour it least, of those that the two crystals allow. A relaxation has settled once its forces are under 0.12 eV/Å and the next step promises under 0.03 eV, or once they are under 0.35 eV/Å and two steps have gained under 0.03 eV.", "check_against_measurements": {"summary": "This method failed its comparison with measurements on such contacts. Against 8 published barriers of cleanly laid or reacted contacts on bare 6H-SiC, it was 0.39 eV off (root mean square), and 0.18 eV too high on average. Seven more, on oxygen-covered 3C-SiC, were 0.71 eV too low. Over all 15, the difference between two contacts was 0.51 eV off, which is worse than the 0.41 eV of predicting none, and had the right sign in only 12 of 23 pairs that differ by 0.2 eV or more. Most compounds, and interface energies, are unchecked. The calculated gaps are 0.11 to 0.14 eV under the measured ones in Hara's thesis (Kyoto University). So these values are this method's, and aren't known to be a real contact's.", "properties": {}}, "notes": ["with one cell, the barrier is that of the arrangement found, and another search could give a different one", "on this polar face the barrier is rough, as the potential's slope in the semiconductor's middle is followed in a straight line to the face", "every interface is clean and at 0 K; the search lets the outer 3 to 4 Å of each crystal mix, which for a reactive metal can take up most or all of the contact, as that may be only 11 Å thick", "the search is short and can miss the lowest arrangement, and the barriers have no image lowering or band bending", "the k-mesh is shifted to leave out the zone's centre, so states at a band's very edge aren't sampled; a negative barrier means that the Fermi level lies in the band, and its size is rough", "VASP supplied the band edges' small steps from the k-mesh to the true extrema, and the spin–orbit shift", "the search could add or remove outer atoms, so the element that meets the contact needn't be the one that usually ends this face"], "electron_barrier_eV": 0.75, "hole_barrier_eV": 2.38, "hse06_band_gap_eV": 3.14, "interface_energy_J_per_m2": 1.75, "interface_energy_with_no_reservoir_J_per_m2": 2.26, "values_are": "means over the cells", "cells_without_a_result": 0, "barrier_standard_error_eV": 0.27, "barrier_standard_error_is": "from the 0.27 eV by which such a contact's cells usually scatter", "chemical_potentials_against_the_elements_eV": {"Si": -0.36, "C": -0.36, "Nb": -0.2, "Os": -0.61}, "cells": [{"contact_face": "(210)", "contact_strains_percent": [6.9, 3.5], "area_angstrom2": 65.5, "formula": "C64Nb36Os11Si74", "electron_barrier_eV": 0.75, "hole_barrier_eV": 2.38, "interface_energy_J_per_m2": 1.75, "rough_electron_barrier_at_the_opposite_face_eV": 1.16, "k_mesh": [6, 2, 1], "largest_force_eV_per_angstrom": 0.143, "relaxation_settled": true, "thickest_mixed_layer_angstrom": 0.0, "contact_atoms": 47, "contact_atoms_over_3.6_angstrom_from_the_semiconductors": 29, "structure_from_the_learned_potential": {"lattice_angstrom": [[4.614, 2.664, 0.0], [-6.152, 10.655, 0.0], [-3.682, 3.404, 35.241]], "species": ["Nb", "Nb", "Nb", "Os", "Nb", "Nb", "Os", "Nb", "Nb", "Nb", "Nb", "Nb", "Os", "Nb", "Si", "Si", "Si", "Si", "Si", "Si", "Si", "Si", "C", "C", "C", "C", "C", "C", "C", "C", "Si", "Si", "Si", "Si", "Si", "Si", "Si", "Si", "C", "C", "C", "C", "C", "C", "C", "C", "Si", "Si", "Si", "Si", "Si", "Si", "Si", "Si", "C", "C", "C", "C", "C", "C", "C", "C", "Si", "Si", "Si", "Si", "Si", "Si", "Si", "Si", "C", "C", "C", "C", "C", "C", "C", "C", "Si", "Si", "Si", "Si", "Si", "Si", "Si", "Si", "C", "C", "C", "C", "C", "C", "C", "C", "Si", "Si", "Si", "Si", "Si", "Si", "Si", "Si", "C", "C", "C", "C", "C", "C", "C", "C", "Si", "Si", "Si", "Si", "Si", "Si", "Si", "Si", "C", "C", "C", "C", "C", "C", "C", "C", "Si", "Si", "Si", "Si", "Si", "Si", "Si", "Si", "C", "C", "C", "C", "C", "C", "C", "C", "Si", "Si", "Si", "Si", "Si", "Si", "Si", "Si", "Si", "Si", "Nb", "Os", "Nb", "Nb", "Nb", "Nb", "Nb", "Os", "Nb", "Nb", "Nb", "Nb", "Nb", "Os", "Nb", "Os", "Nb", "Nb", "Os", "Nb", "Nb", "Nb", "Nb", "Os", "Nb", "Nb", "Os", "Nb", "Nb", "Nb", "Nb", "Os", "Nb"], "cartesian_positions_angstrom": [[2.066, 3.269, -14.725], [-3.587, 10.751, -14.662], [-0.235, 1.996, -14.656], [-2.0, 7.966, -14.563], [-0.558, 5.167, -14.498], [0.861, 8.189, -13.863], [-1.576, 12.486, -13.608], [1.963, 5.965, -12.896], [-1.309, 10.042, -12.643], [-3.54, 8.647, -12.471], [-1.382, 6.438, -12.42], [1.646, 0.992, -12.375], [0.094, 3.639, -12.34], [3.176, 3.57, -12.208], [1.479, 8.007, -10.562], [0.069, 5.327, -10.437], [-6.108, 10.6, -10.373], [-1.58, 8.044, -10.39], [-3.06, 10.619, -10.378], [-1.486, 2.748, -10.36], [1.547, 2.687, -10.331], [-0.077, 10.599, -10.279], [-1.54, 6.212, -9.873], [1.564, 6.258, -9.806], [-4.596, 11.546, -9.763], [3.115, 3.589, -9.766], [-3.138, 8.854, -9.742], [-0.016, 8.836, -9.736], [0.037, 3.592, -9.72], [-1.569, 11.53, -9.692], [-1.543, 6.212, -7.939], [1.544, 6.235, -7.896], [3.093, 3.569, -7.872], [-4.605, 11.547, -7.865], [-0.005, 8.858, -7.861], [-3.096, 8.868, -7.852], [0.015, 3.574, -7.841], [-1.552, 11.54, -7.827], [-1.538, 4.453, -7.273], [-0.008, 7.084, -7.273], [-3.074, 7.087, -7.269], [1.555, 4.461, -7.262], [0.011, 1.789, -7.256], [3.069, 1.794, -7.244], [-1.548, 9.754, -7.246], [-4.621, 9.774, -7.24], [-3.078, 12.438, -5.344], [0.004, 1.781, -5.349], [-1.54, 9.762, -5.347], [-4.613, 9.77, -5.342], [-0.004, 7.096, -5.363], [-3.073, 7.096, -5.359], [1.545, 4.45, -5.354], [-1.54, 4.449, -5.361], [-1.54, 11.543, -4.724], [1.538, 0.892, -4.721], [0.001, 8.873, -4.73], [-3.078, 8.873, -4.724], [1.539, 6.22, -4.729], [-1.538, 6.216, -4.725], [3.079, 3.558, -4.724], [0.002, 3.559, -4.733], [-1.538, 11.543, -2.832], [1.538, 0.888, -2.832], [0.0, 8.879, -2.832], [-3.076, 8.879, -2.832], [1.538, 6.215, -2.832], [-1.538, 6.215, -2.832], [3.076, 3.552, -2.832], [0.0, 3.552, -2.832], [0.0, 10.655, -2.209], [-3.076, 10.655, -2.209], [-3.076, 5.327, -2.209], [-1.538, 7.991, -2.209], [-1.538, 2.664, -2.209], [0.0, 5.327, -2.209], [0.0, 0.0, -2.209], [1.538, 2.664, -2.209], [0.0, 10.655, -0.315], [-3.076, 10.655, -0.315], [-3.076, 5.327, -0.315], [-1.538, 7.991, -0.315], [-1.538, 2.664, -0.315], [0.0, 5.327, -0.315], [0.0, 0.0, -0.315], [1.538, 2.664, -0.315], [-1.538, 11.543, 0.315], [1.538, 0.888, 0.315], [0.0, 8.879, 0.315], [-3.076, 8.879, 0.315], [1.538, 6.215, 0.315], [-1.538, 6.215, 0.315], [3.076, 3.552, 0.315], [0.0, 3.552, 0.315], [-1.538, 11.543, 2.203], [1.538, 0.888, 2.203], [0.0, 8.879, 2.203], [-3.076, 8.879, 2.203], [1.538, 6.215, 2.203], [-1.538, 6.215, 2.203], [3.076, 3.552, 2.203], [0.0, 3.552, 2.203], [-3.076, 12.431, 2.826], [0.0, 1.776, 2.826], [-1.538, 9.767, 2.826], [-4.614, 9.767, 2.826], [0.0, 7.103, 2.826], [-3.076, 7.103, 2.826], [1.538, 4.44, 2.826], [-1.538, 4.44, 2.826], [-3.064, 12.437, 4.716], [0.009, 1.788, 4.706], [-1.54, 9.767, 4.723], [-4.619, 9.768, 4.71], [-0.001, 7.095, 4.726], [-3.09, 7.089, 4.701], [1.544, 4.446, 4.726], [-1.541, 4.43, 4.719], [-1.535, 11.551, 5.389], [1.542, 0.898, 5.331], [-0.01, 8.868, 5.372], [-3.086, 8.862, 5.315], [1.544, 6.212, 5.4], [-1.556, 6.204, 5.327], [3.096, 3.564, 5.35], [0.008, 3.555, 5.367], [-3.099, 8.832, 7.172], [1.556, 0.898, 7.193], [-1.589, 6.205, 7.188], [3.136, 3.583, 7.221], [0.022, 3.573, 7.253], [-0.04, 8.846, 7.266], [-1.539, 11.547, 7.298], [1.537, 6.215, 7.313], [-3.102, 10.605, 7.776], [1.614, 2.699, 7.825], [-0.044, 5.346, 7.843], [-1.594, 7.954, 7.834], [-0.009, 10.623, 7.874], [0.037, 0.049, 7.916], [-1.488, 2.665, 7.928], [1.499, 7.986, 7.927], [-3.31, 10.194, 9.568], [-0.503, 5.624, 9.64], [1.778, 2.665, 9.673], [-1.626, 7.766, 9.758], [-4.566, 7.944, 9.776], [0.283, 0.446, 9.808], [-1.207, 2.583, 9.816], [-2.978, 5.414, 9.857], [-2.715, 11.975, 10.866], [1.1, 5.018, 11.094], [-1.655, 9.695, 11.432], [-3.222, 7.053, 11.604], [-4.811, 9.713, 11.684], [-1.572, 4.235, 11.692], [3.203, 3.676, 11.916], [0.854, 2.336, 11.947], [-0.257, 7.324, 12.207], [-2.869, 11.636, 13.175], [0.912, 5.199, 13.563], [-2.32, 5.524, 13.919], [-2.694, 8.766, 14.002], [-0.371, 10.105, 14.026], [-5.382, 10.723, 14.109], [-0.804, 2.784, 14.11], [2.11, 3.07, 14.715], [-0.331, 7.342, 15.014], [-2.778, 11.541, 15.733], [0.092, 1.241, 16.247], [-4.489, 9.17, 16.262], [-0.26, 4.548, 16.245], [2.065, 5.889, 16.237], [-2.93, 6.468, 16.203], [-1.576, 9.437, 16.844], [2.144, 3.076, 17.379], [-0.354, 7.338, 17.784], [-3.636, 7.661, 18.408], [-2.052, 4.955, 18.405], [-3.946, 10.906, 18.522], [-1.642, 12.242, 18.512], [-0.411, 2.261, 18.503], [0.915, 5.266, 19.0], [-1.651, 9.473, 19.631], [2.226, 3.071, 20.046]]}, "structure_relaxed_in_r2scan": {"lattice_angstrom": [[4.614, 2.664, 0.0], [-6.152, 10.655, 0.0], [-3.708, 3.485, 35.241]], "species": ["Nb", "Nb", "Nb", "Os", "Nb", "Nb", "Os", "Nb", "Nb", "Nb", "Nb", "Nb", "Os", "Nb", "Si", "Si", "Si", "Si", "Si", "Si", "Si", "Si", "C", "C", "C", "C", "C", "C", "C", "C", "Si", "Si", "Si", "Si", "Si", "Si", "Si", "Si", "C", "C", "C", "C", "C", "C", "C", "C", "Si", "Si", "Si", "Si", "Si", "Si", "Si", "Si", "C", "C", "C", "C", "C", "C", "C", "C", "Si", "Si", "Si", "Si", "Si", "Si", "Si", "Si", "C", "C", "C", "C", "C", "C", "C", "C", "Si", "Si", "Si", "Si", "Si", "Si", "Si", "Si", "C", "C", "C", "C", "C", "C", "C", "C", "Si", "Si", "Si", "Si", "Si", "Si", "Si", "Si", "C", "C", "C", "C", "C", "C", "C", "C", "Si", "Si", "Si", "Si", "Si", "Si", "Si", "Si", "C", "C", "C", "C", "C", "C", "C", "C", "Si", "Si", "Si", "Si", "Si", "Si", "Si", "Si", "C", "C", "C", "C", "C", "C", "C", "C", "Si", "Si", "Si", "Si", "Si", "Si", "Si", "Si", "Si", "Si", "Nb", "Os", "Nb", "Nb", "Nb", "Nb", "Nb", "Os", "Nb", "Nb", "Nb", "Nb", "Nb", "Os", "Nb", "Os", "Nb", "Nb", "Os", "Nb", "Nb", "Nb", "Nb", "Os", "Nb", "Nb", "Os", "Nb", "Nb", "Nb", "Nb", "Os", "Nb"], "cartesian_positions_angstrom": [[1.973, 3.284, -14.694], [-3.677, 10.756, -14.686], [-0.298, 1.966, -14.667], [-2.082, 7.957, -14.599], [-0.634, 5.163, -14.536], [0.801, 8.16, -13.913], [-1.605, 12.497, -13.618], [1.9, 5.963, -12.907], [-1.277, 10.05, -12.713], [-3.534, 8.666, -12.551], [-1.448, 6.383, -12.415], [1.615, 1.009, -12.378], [0.117, 3.626, -12.419], [3.156, 3.586, -12.213], [1.467, 7.983, -10.546], [0.071, 5.312, -10.466], [-6.112, 10.588, -10.367], [-1.577, 8.056, -10.426], [-3.033, 10.613, -10.408], [-1.494, 2.759, -10.377], [1.525, 2.694, -10.344], [-0.082, 10.591, -10.332], [-1.542, 6.209, -9.885], [1.55, 6.245, -9.776], [-4.587, 11.542, -9.775], [3.107, 3.584, -9.773], [-3.132, 8.857, -9.736], [-0.014, 8.836, -9.724], [0.026, 3.589, -9.694], [-1.559, 11.53, -9.673], [-1.54, 6.212, -7.949], [1.539, 6.228, -7.887], [3.088, 3.564, -7.878], [-4.601, 11.544, -7.872], [-0.003, 8.855, -7.865], [-3.095, 8.868, -7.86], [0.011, 3.569, -7.832], [-1.549, 11.538, -7.824], [-1.539, 4.453, -7.261], [-0.01, 7.083, -7.257], [-3.072, 7.087, -7.262], [1.554, 4.454, -7.246], [0.011, 1.781, -7.249], [3.07, 1.79, -7.234], [-1.546, 9.752, -7.236], [-4.618, 9.772, -7.232], [-3.079, 12.436, -5.345], [0.004, 1.776, -5.351], [-1.54, 9.759, -5.348], [-4.613, 9.769, -5.344], [-0.006, 7.094, -5.361], [-3.072, 7.095, -5.362], [1.546, 4.446, -5.352], [-1.541, 4.449, -5.36], [-1.54, 11.541, -4.718], [1.538, 0.89, -4.714], [0.001, 8.873, -4.724], [-3.078, 8.873, -4.718], [1.539, 6.219, -4.722], [-1.538, 6.215, -4.717], [3.079, 3.556, -4.716], [0.001, 3.556, -4.727], [-1.538, 11.543, -2.832], [1.538, 0.888, -2.832], [0.0, 8.879, -2.832], [-3.076, 8.879, -2.832], [1.538, 6.215, -2.832], [-1.538, 6.215, -2.832], [3.076, 3.552, -2.832], [0.0, 3.552, -2.832], [0.0, 10.655, -2.209], [-3.076, 10.655, -2.209], [-3.076, 5.327, -2.209], [-1.538, 7.991, -2.209], [-1.538, 2.664, -2.209], [0.0, 5.327, -2.209], [0.0, 0.0, -2.209], [1.538, 2.664, -2.209], [0.0, 10.655, -0.315], [-3.076, 10.655, -0.315], [-3.076, 5.327, -0.315], [-1.538, 7.991, -0.315], [-1.538, 2.664, -0.315], [0.0, 5.327, -0.315], [0.0, 0.0, -0.315], [1.538, 2.664, -0.315], [-1.538, 11.543, 0.315], [1.538, 0.888, 0.315], [0.0, 8.879, 0.315], [-3.076, 8.879, 0.315], [1.538, 6.215, 0.315], [-1.538, 6.215, 0.315], [3.076, 3.552, 0.315], [0.0, 3.552, 0.315], [-1.538, 11.543, 2.203], [1.538, 0.888, 2.203], [0.0, 8.879, 2.203], [-3.076, 8.879, 2.203], [1.538, 6.215, 2.203], [-1.538, 6.215, 2.203], [3.076, 3.552, 2.203], [0.0, 3.552, 2.203], [-3.076, 12.431, 2.826], [0.0, 1.776, 2.826], [-1.538, 9.767, 2.826], [-4.614, 9.767, 2.826], [0.0, 7.103, 2.826], [-3.076, 7.103, 2.826], [1.538, 4.44, 2.826], [-1.538, 4.44, 2.826], [-3.06, 12.437, 4.723], [0.011, 1.787, 4.71], [-1.538, 9.769, 4.729], [-4.615, 9.768, 4.717], [0.0, 7.098, 4.727], [-3.087, 7.091, 4.701], [1.547, 4.444, 4.73], [-1.536, 4.43, 4.721], [-1.531, 11.553, 5.393], [1.544, 0.901, 5.333], [-0.006, 8.873, 5.365], [-3.083, 8.861, 5.315], [1.546, 6.214, 5.386], [-1.554, 6.205, 5.318], [3.099, 3.562, 5.348], [0.012, 3.552, 5.37], [-3.088, 8.836, 7.178], [1.564, 0.902, 7.203], [-1.578, 6.21, 7.182], [3.135, 3.584, 7.229], [0.024, 3.572, 7.268], [-0.032, 8.858, 7.264], [-1.531, 11.551, 7.315], [1.536, 6.221, 7.298], [-3.098, 10.604, 7.773], [1.615, 2.7, 7.846], [-0.039, 5.347, 7.826], [-1.581, 7.958, 7.823], [0.004, 10.632, 7.898], [0.044, 0.065, 7.922], [-1.501, 2.666, 7.913], [1.508, 7.994, 7.911], [-3.325, 10.218, 9.573], [-0.474, 5.642, 9.634], [1.873, 2.696, 9.702], [-1.59, 7.754, 9.741], [-4.592, 7.881, 9.808], [0.305, 0.434, 9.828], [-1.365, 2.566, 9.811], [-2.936, 5.431, 9.826], [-2.636, 11.962, 10.81], [1.069, 4.944, 11.09], [-1.668, 9.631, 11.426], [-3.214, 6.994, 11.624], [-4.786, 9.68, 11.675], [-1.629, 4.249, 11.646], [3.209, 3.619, 11.894], [0.852, 2.28, 11.94], [-0.298, 7.288, 12.261], [-2.865, 11.609, 13.126], [0.871, 5.138, 13.549], [-2.348, 5.474, 13.899], [-2.724, 8.749, 13.96], [-0.408, 10.084, 13.97], [-5.4, 10.706, 14.068], [-0.837, 2.778, 14.067], [2.109, 3.049, 14.674], [-0.367, 7.334, 15.002], [-2.81, 11.558, 15.738], [0.07, 1.272, 16.212], [-4.538, 9.183, 16.234], [-0.315, 4.575, 16.231], [2.01, 5.902, 16.212], [-2.986, 6.503, 16.17], [-1.623, 9.471, 16.791], [2.084, 3.12, 17.338], [-0.415, 7.389, 17.805], [-3.679, 7.712, 18.394], [-2.122, 5.019, 18.382], [-4.017, 10.978, 18.481], [-1.724, 12.317, 18.478], [-0.508, 2.319, 18.461], [0.833, 5.314, 18.978], [-1.719, 9.537, 19.592], [2.098, 3.113, 20.014]]}}], "notes_on_the_results": {"notes": ["the search could add or remove atoms at the chemical potentials given, as if from a reservoir, and the interface energy includes what that gained; had the two crystals been their only source, with pure elements left over, the same cells would give 2.26 J/m², or less if those elements reacted in turn"]}, "run_times": ["structure search with the learned potential PET-MAD (185 atoms): 1,007 s on 16 vCPUs (AMD EPYC).", "r²SCAN relaxation in our DFT code (185 atoms): 411 s on 16 vCPUs (AMD EPYC).", "r²SCAN single point in our DFT code (185 atoms): 681 s on 16 vCPUs (Intel Xeon)."]}